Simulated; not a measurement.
{"series": "Pt(MeCp)* → Pt* + (MeCp)* (MeCp is methylcyclopentadienyl, C6H7), on the clean faces of conductors", "what_changes": "the face", "about": "These values are gathered from the members' own records, and the series may have further members that aren't given here. A pair of members is compared in the methods that have both. The methods disagree on it if two put it in opposite orders, each by more than any stated margin, and it's otherwise too close to tell if one is within that margin. Signs are counted likewise. A percentage is null where the mean size is within the margin. Agreement between methods doesn't show that they're right.", "quantities": [{"quantity": "the reaction's energy, in eV", "methods_and_checks": ["Plane-wave PAW DFT. rev-vdW-DF2 made the structures and vibrations, from starts that learned potentials proposed, and r²SCAN+rVV10, optB88-vdW and RPBE are single points on those structures. optB88-vdW is close kin to rev-vdW-DF2, so their agreement shows little, and RPBE has no dispersion, so it binds large fragments too weakly. A star marks what is adsorbed. Each fragment is alone in its cell on a clean face, where a film that grows is crowded and rough. Energies are electronic, with no zero-point energy unless they say so. Against 9 binding energies of H, O and small molecules on Ru, Rh and Ir, derived from measurements, the mean absolute error was 0.33 eV (29% of the mean size) in rev-vdW-DF2, 0.49 (43%) in r²SCAN+rVV10, 0.33 (29%) in optB88-vdW and 0.29 (25%) in RPBE. In rev-vdW-DF2, all of them were too strong. RPBE's error is mostly that of NH₃ and two alkanes, which it binds too weakly or not at all. In rev-vdW-DF2, 7 differences between them of over 0.2 eV (0.61 on average) were 25% off, and 100% had the right sign. So rev-vdW-DF2 missed our pass mark (0.2 eV and 25%, with differences under 50% off and 85% right in sign). Trends between faces are barely tested. No measured case had a halogen, a precursor or a large ligand, or was on Mo or a compound. In all 26 whole reactions that were checked against tabulated enthalpies (of metal halides, carbonyls and RuO₄), all four methods put the way from the gaseous precursor to the film too far uphill, by a mean 1.6 to 1.9 eV a molecule (47% to 57% of the mean size). Their spread doesn't show this error, and how it's shared among the steps is unknown."], "members": [{"member": "Pt(111)", "rev-vdW-DF2": 0.16, "r²SCAN+rVV10": -0.06, "optB88-vdW": 0.26, "RPBE": 0.96}, {"member": "PtSi(011)", "rev-vdW-DF2": 0.35, "r²SCAN+rVV10": 0.36, "optB88-vdW": 0.35, "RPBE": 0.35}], "agreement": {"margin": 0.05, "all methods but RPBE": {"on_each_member's_sign": {"agree": 1, "disagree": 1}, "on_each_pair's_order": {"agree": 1, "disagree": 0}}, "all methods": {"on_each_member's_sign": {"agree": 1, "disagree": 1}, "on_each_pair's_order": {"agree": 0, "disagree": 1}}, "r²SCAN+rVV10 against rev-vdW-DF2": {"on_each_member's_sign": {"agree": 1, "disagree": 1}, "on_each_pair's_order": {"agree": 1, "disagree": 0}, "mean_difference": -0.105, "mean_absolute_difference_as_percent_of_the_mean_size": 45.1, "mean_absolute_difference_in_changes_between_members_as_percent_of_their_mean_size": 121.1}, "optB88-vdW against rev-vdW-DF2": {"on_each_member's_sign": {"agree": 2, "disagree": 0}, "on_each_pair's_order": {"agree": 1, "disagree": 0}, "mean_difference": 0.05, "mean_absolute_difference_as_percent_of_the_mean_size": 19.6, "mean_absolute_difference_in_changes_between_members_as_percent_of_their_mean_size": 52.6}, "RPBE against rev-vdW-DF2": {"on_each_member's_sign": {"agree": 2, "disagree": 0}, "on_each_pair's_order": {"agree": 0, "disagree": 1}, "mean_difference": 0.4, "mean_absolute_difference_as_percent_of_the_mean_size": 156.9, "mean_absolute_difference_in_changes_between_members_as_percent_of_their_mean_size": 421.1}}}, {"quantity": "the barrier, as the rise from the reactants to the highest of them, the top and the products, in eV", "methods_and_checks": ["Plane-wave PAW DFT. rev-vdW-DF2 made the structures and vibrations, from starts that learned potentials proposed, and r²SCAN+rVV10, optB88-vdW and RPBE are single points on those structures. optB88-vdW is close kin to rev-vdW-DF2, so their agreement shows little, and RPBE has no dispersion, so it binds large fragments too weakly. A star marks what is adsorbed. Each fragment is alone in its cell on a clean face, where a film that grows is crowded and rough. Energies are electronic, with no zero-point energy unless they say so. Against 15 barriers of small molecules on Ru, Rh, Ir and NiAl, derived from measurements (three are those of functionals that match molecular beams, one of them RPBE), the mean absolute error was 0.41 eV (46% of the mean size) in rev-vdW-DF2, 0.50 (55%) in r²SCAN+rVV10, 0.35 (39%) in optB88-vdW and 0.16 (18%) in RPBE. On average rev-vdW-DF2 put the 7 from the gas 0.56 eV (77%) too low, the 5 splittings on the surface 0.29 eV (31%) too low and the 3 recombinations 0.28 eV (22%) too high. In rev-vdW-DF2, 29 differences between them of over 0.2 eV (0.87 on average) were 58% off, and 86% had the right sign. So rev-vdW-DF2 missed our pass mark (0.2 eV and 25%, with differences under 50% off and 85% right in sign). RPBE met it. Trends between faces are barely tested. No measured case had a halogen, a precursor or a large ligand, or was on Mo or a silicide. In all 26 whole reactions that were checked against tabulated enthalpies (of metal halides, carbonyls and RuO₄), all four methods put the way from the gaseous precursor to the film too far uphill, by a mean 1.6 to 1.9 eV a molecule (47% to 57% of the mean size). Their spread doesn't show this error, and how it's shared among the steps is unknown."], "members": [{"member": "Pt(111)", "rev-vdW-DF2": 0.6, "r²SCAN+rVV10": 0.43, "optB88-vdW": 0.71, "RPBE": 1.51}, {"member": "PtSi(011)", "note": "The saddle's mode hardly changes the reacting Pt–C distance, so it's mainly another motion, such as a turn, a slide or an approach to the slab.", "rev-vdW-DF2": 0.61, "r²SCAN+rVV10": 0.62, "optB88-vdW": 0.59, "RPBE": 0.74}], "agreement": {"margin": 0.05, "all methods but RPBE": {"on_each_member's_sign": {"agree": 2, "disagree": 0}, "on_each_pair's_order": {"agree": 0, "disagree": 1}}, "all methods": {"on_each_member's_sign": {"agree": 2, "disagree": 0}, "on_each_pair's_order": {"agree": 0, "disagree": 1}}, "r²SCAN+rVV10 against rev-vdW-DF2": {"on_each_member's_sign": {"agree": 2, "disagree": 0}, "on_each_pair's_order": {"agree": 0, "disagree": 0, "too_close_to_tell": 1}, "mean_difference": -0.08, "mean_absolute_difference_as_percent_of_the_mean_size": 14.9, "mean_absolute_difference_in_changes_between_members_as_percent_of_their_mean_size": null}, "optB88-vdW against rev-vdW-DF2": {"on_each_member's_sign": {"agree": 2, "disagree": 0}, "on_each_pair's_order": {"agree": 0, "disagree": 0, "too_close_to_tell": 1}, "mean_difference": 0.045, "mean_absolute_difference_as_percent_of_the_mean_size": 10.7, "mean_absolute_difference_in_changes_between_members_as_percent_of_their_mean_size": null}, "RPBE against rev-vdW-DF2": {"on_each_member's_sign": {"agree": 2, "disagree": 0}, "on_each_pair's_order": {"agree": 0, "disagree": 0, "too_close_to_tell": 1}, "mean_difference": 0.52, "mean_absolute_difference_as_percent_of_the_mean_size": 86.0, "mean_absolute_difference_in_changes_between_members_as_percent_of_their_mean_size": null}}}]}